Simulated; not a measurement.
{"formula": "CrVMo2O6", "space_group": "R3", "property": "surface energy and band edges", "of": {"face": "(1 0 -1 1)", "terminations": ["O, with Mo at 0.34 Å, O at 0.67 Å, O at 1.17 Å and V at 1.63 Å beneath it as cut", "Cr, with O at 0.46 Å and O at 0.95 Å beneath it as cut"]}, "method": {"name": "r²SCAN+U (U = 1 eV on Cr, 1 eV on V and 2.7 eV on Mo) on a slab", "program": "our DFT code"}, "notes": ["The cut breaks 11.7 Cr–O (1.98 to 2.07 Å) and 11.7 Mo–O (2.11 to 2.13 Å) bonds per nm², for the two new faces together.", "The slab's two sides differ, so its energy and stress are their means, and any pair of numbers is in the order of the terminations.", "With a U, the d or f electrons at a face may have several states, and no other was sought.", "The slab is bare and stoichiometric. A learned potential (PET-OMat) chose its cut.", "The remaining notes are on the crystal's structure and ground state.", "In r²SCAN+U, our DFT code puts Mo₂O₃, of which our lists have no measured sample, 0.2 eV per Mo below a mixture of Mo and MoO₂, with the metal at its fitted energy. VASP, whose U acts on other orbitals, puts it 0.1 eV above. So the energy of a reaction in which trivalent Mo changes its valence is unsure by a few tenths of an eV per Mo, which can bear on the energy above the hull.", "The gap in r²SCAN+U may be too narrow, but a U on Mo or W can also open a gap in a crystal that is really a metal.", "r²SCAN+U can choose the wrong magnetic order, or give one to a crystal that really has none."], "caution": "Some of these results are doubtful; see the notes after them.", "values": {"mean_surface_energy_J_per_m2": null, "ionisation_energy_eV": null, "electron_affinity_eV": null}, "structure": {"cell": {"a": 5.167, "c": 14.234}, "sites": [["Cr", "3a", 0, 0, 0], ["V", "3a", 0, 0, 0.4971], ["Mo", "3a", 0, 0, 0.1941], ["Mo", "3a", 0, 0, 0.6923], ["O", "9b", 0.0112, 0.3705, 0.2615], ["O", "9b", 0.0219, 0.7051, 0.0935]], "relaxed_in": "r²SCAN+U (U = 1 eV on Cr, 1 eV on V and 2.7 eV on Mo)", "starting_structure": "a calculated one from the Alexandria database", "slab": {"atoms": 100, "thickness_A": 21.3, "surface_cell": {"a": 5.17, "b": 9.95, "gamma": 90.0}}}, "ground_state": {"method": "r²SCAN+U", "program": "our DFT code", "energy_above_hull_meV_per_atom": 29, "magnetic_order": "antiferromagnetic", "kind_of_order_is_decided_in_this_method": false}, "notes_on_the_results": {"notes": ["As cut, the slab has an electric field inside, from a polar cut or from charge that passes between its sides, and it wasn't relaxed. Another termination of this face needn't have one. Such a field tilts a slab's levels, and makes its energy depend on its thickness. So its figures are unreliable, and none is given as a value.", "The remaining notes are on the crystal's structure and ground state.", "The magnetic order is undecided, since the lowest states are too close to rank with confidence."], "on_the_method": {"known_error": "None applies, since it gives no value."}}, "run_times": {"this_property": ["The learned potential PET-OMat, first guess at the structure, which DFT may not use (20 atoms): 10 s on 4 vCPUs (AMD EPYC).", "The learned potential PET-OMat, screening and relaxations of candidate slabs, 8 runs: from 8 s (at most 96 atoms) to 6.0 min (at most 200 atoms, 7 faces) on 16 vCPUs (AMD EPYC), summing to 17 min.", "Our DFT code, r²SCAN+U single point, 27 runs (spin-polarised): from 20 s (20 atoms, 90 k-points) to 18 min (60 atoms, 121 k-points, cell with vacuum) on 16 vCPUs, summing to 2.8 h.", "Our DFT code, r²SCAN+U single point, 4 runs (20 atoms, spin-polarised): from 23 s (48 k-points) to 37 s (80 k-points) on 4 vCPUs (AMD EPYC), summing to 1.9 min.", "Our DFT code, r²SCAN+U single point, 2 runs (44 k-points, spin-polarised, cell with vacuum): 33 min (120 atoms) and 85 min (160 atoms) on 32 vCPUs (Intel Xeon).", "Our DFT code, r²SCAN+U relaxation in a fixed cell, 10 runs (spin-polarised): from 34 s (20 atoms, 72 k-points, 5 steps) to 13 min (120 atoms, 9 k-points, cell with vacuum, 7 steps) on 16 vCPUs (Intel Xeon), summing to 48 min.", "Our DFT code, r²SCAN+U single point with band energies, 2 runs (120 atoms, 12 k-points, spin-polarised, cell with vacuum): 8.8 min (bands at 22 k-points) and 15 min (bands at 17 k-points) on 16 vCPUs.", "Our DFT code, r²SCAN+U single point with band energies (20 atoms, 32 k-points, bands at 1 k-point, spin-polarised): 11 s on 4 vCPUs (AMD EPYC).", "Our DFT code, HSE06 single point with band energies (20 atoms, 32 k-points, bands at 4 k-points, spin-polarised): 82 s on 16 vCPUs (AMD EPYC).", "Our DFT code, HSE06 single point, unfinished (80 atoms, 8 k-points, spin-polarised, cell with vacuum): 5.0 h on 32 vCPUs (AMD EPYC).", "Our DFT code, HSE06 single point (80 atoms, 4 k-points, spin-polarised, cell with vacuum): 2.4 h on 32 vCPUs (Intel Xeon).", "Together these used 371 vCPU-hours.", "These runs were for 10 cuts of its faces together."]}}